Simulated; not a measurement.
{"formula": "VBO4", "space_group": "P-1", "property": "electric field gradients and quadrupole couplings", "method": {"name": "r²SCAN", "program": "dft", "known_error": "In our tests on 74 crystals, 83 quadrupole couplings of various elements lay typically 10% from the measured ones, and within 25% four times in five, though small ones can be far off."}, "notes": ["The gradients are for atoms at rest. Vzz is the tensor's principal value of largest size. A coupling is the size of eQVzz/h, for the isotope's tabulated quadrupole moment Q (Stone, IAEA, INDC(NDS)-0833, 2021). A site's number counts its element's sites in the structure's order.", "The remaining notes are on the crystal's structure and ground state.", "In our tests on thirteen oxides of pentavalent V, the gap in r²SCAN was from 13% narrower than the measured one to 30% wider, and more often wider."], "caution": "Some of these results are doubtful; see the notes after them.", "values": {"sites": {"V1": {"Vzz_1e21_V_per_m2": -2.72, "asymmetry": 0.93, "isotope": "51V", "quadrupole_coupling_size_MHz": 3.42, "highest_NQR_line_MHz": 0.664}, "V2": {"Vzz_1e21_V_per_m2": -3.34, "asymmetry": 0.66, "isotope": "51V", "quadrupole_coupling_size_MHz": 4.2, "highest_NQR_line_MHz": 0.858}, "V3": {"Vzz_1e21_V_per_m2": 5.65, "asymmetry": 0.2, "isotope": "51V", "quadrupole_coupling_size_MHz": 7.1, "highest_NQR_line_MHz": 1.52}, "B1": {"Vzz_1e21_V_per_m2": -0.26, "asymmetry": 0.68, "Vzz_axis": "towards a neighbouring O", "isotope": "11B", "quadrupole_coupling_size_MHz": 0.253, "highest_NQR_line_MHz": 0.136}, "B2": {"Vzz_1e21_V_per_m2": -0.4, "asymmetry": 0.17, "Vzz_axis": "at 27° to its shortest bond (to O)", "isotope": "11B", "quadrupole_coupling_size_MHz": 0.389, "highest_NQR_line_MHz": 0.196}, "B3": {"Vzz_1e21_V_per_m2": -0.48, "asymmetry": 0.83, "Vzz_axis": "at 31° to its shortest bond (to O)", "isotope": "11B", "quadrupole_coupling_size_MHz": 0.475, "highest_NQR_line_MHz": 0.263}, "O1": {"Vzz_1e21_V_per_m2": 6.7, "asymmetry": 0.26, "isotope": "17O", "quadrupole_coupling_size_MHz": 4.15, "highest_NQR_line_MHz": 1.23}, "O2": {"Vzz_1e21_V_per_m2": 6.7, "asymmetry": 0.11, "isotope": "17O", "quadrupole_coupling_size_MHz": 4.15, "highest_NQR_line_MHz": 1.24}, "O3": {"Vzz_1e21_V_per_m2": 7.19, "asymmetry": 0.1, "isotope": "17O", "quadrupole_coupling_size_MHz": 4.45, "highest_NQR_line_MHz": 1.33}, "O4": {"Vzz_1e21_V_per_m2": 6.65, "asymmetry": 0.41, "isotope": "17O", "quadrupole_coupling_size_MHz": 4.12, "highest_NQR_line_MHz": 1.2}, "O5": {"Vzz_1e21_V_per_m2": 7.03, "asymmetry": 0.08, "isotope": "17O", "quadrupole_coupling_size_MHz": 4.35, "highest_NQR_line_MHz": 1.3}, "O6": {"Vzz_1e21_V_per_m2": 7.39, "asymmetry": 0.25, "isotope": "17O", "quadrupole_coupling_size_MHz": 4.57, "highest_NQR_line_MHz": 1.36}, "O7": {"Vzz_1e21_V_per_m2": 6.49, "asymmetry": 0.27, "isotope": "17O", "quadrupole_coupling_size_MHz": 4.02, "highest_NQR_line_MHz": 1.19}, "O8": {"Vzz_1e21_V_per_m2": 6.69, "asymmetry": 0.61, "isotope": "17O", "quadrupole_coupling_size_MHz": 4.14, "highest_NQR_line_MHz": 1.17}, "O9": {"Vzz_1e21_V_per_m2": 5.85, "asymmetry": 0.4, "isotope": "17O", "quadrupole_coupling_size_MHz": 3.62, "highest_NQR_line_MHz": 1.05}, "O10": {"Vzz_1e21_V_per_m2": 6.09, "asymmetry": 0.07, "isotope": "17O", "quadrupole_coupling_size_MHz": 3.77, "highest_NQR_line_MHz": 1.13}, "O11": {"Vzz_1e21_V_per_m2": 6.11, "asymmetry": 0.49, "isotope": "17O", "quadrupole_coupling_size_MHz": 3.78, "highest_NQR_line_MHz": 1.09}, "O12": {"Vzz_1e21_V_per_m2": 7.04, "asymmetry": 0.21, "isotope": "17O", "quadrupole_coupling_size_MHz": 4.36, "highest_NQR_line_MHz": 1.3}}}, "structure": {"cell": {"a": 7.875, "b": 8.218, "c": 7.892, "alpha": 106.54, "beta": 93.33, "gamma": 116.9}, "sites": [["V", "2i", 0.0035, 0.2659, 0.1503], ["V", "2i", 0.3086, 0.4009, 0.6875], ["V", "2i", 0.4312, 0.0336, 0.2805], ["B", "2i", 0.0041, 0.9333, 0.2425], ["B", "2i", 0.3167, 0.6032, 0.4261], ["B", "2i", 0.3925, 0.746, 0.9594], ["O", "2i", 0.0089, 0.1193, 0.2646], ["O", "2i", 0.0614, 0.1878, 0.9512], ["O", "2i", 0.1315, 0.1701, 0.6603], ["O", "2i", 0.1597, 0.5118, 0.267], ["O", "2i", 0.2003, 0.9697, 0.3115], ["O", "2i", 0.2236, 0.766, 0.9026], ["O", "2i", 0.2392, 0.4975, 0.5521], ["O", "2i", 0.3872, 0.8114, 0.5221], ["O", "2i", 0.3438, 0.5446, 0.9074], ["O", "2i", 0.4589, 0.1648, 0.1435], ["O", "2i", 0.4672, 0.8466, 0.1535], ["O", "2i", 0.481, 0.5825, 0.367]], "relaxed_in": "r²SCAN", "starting_structure": "a calculated one from the Materials Project"}, "ground_state": {"method": "r²SCAN", "program": "dft", "energy_above_hull_meV_per_atom": 47, "magnetic_order": "none"}, "notes_on_the_results": {"notes": ["By Löwdin's projections, B1's p orbital along the axis of Vzz holds 0.59 electrons, and the two across it 0.57 each on average; B2's p orbital along the axis of Vzz holds 0.60 electrons, and the two across it 0.57 each on average; B3's p orbital along the axis of Vzz holds 0.60 electrons, and the two across it 0.58 each on average. These counts move charge from anions to cations, so they compare only between sites with like neighbours, and to about 0.03 electron. In our tests an imbalance of under 0.2 electron followed the gradient poorly.", "Where the asymmetry is near 1, Vzz's sign and axis say little.", "The remaining notes are on the crystal's structure and ground state.", "The crystal's relaxation moved far from the starting structure.", "Another structure of this formula, one from the Materials Project in space group I-4, lies 30 meV per atom below the crystal."]}, "run_times": {"this_property": ["r²SCAN single point with electric field gradients (36 atoms, 100 k-points): 20 s on 16 vCPUs (Intel Xeon).", "r²SCAN single point (36 atoms, 100 k-points): 42 s on 16 vCPUs (Intel Xeon).", "Together these used 17 vCPU-minutes."]}}